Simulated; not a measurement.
{"formula": "CaCoF5", "space_group": "C2/m", "property": "orbital make-up of the electronic states", "method": {"name": "r²SCAN+U (U = 2.3 eV on Co), with Löwdin's projections of the states", "program": "our DFT code", "known_error": "In our tests on eleven compounds of Cr to Ni, VASP's U, which acts on other orbitals than our DFT code's, gave the d states 1 to 9 points more of the valence edge, in one made the lowest empty state another band's, and moved the d states' centre up by up to 0.4 eV and the anion's p down by up to 0.6 in the five where those were compared, while another choice of orbitals often changes a share by 10 to 60% of itself."}, "notes": ["Our DFT code projects the states on free atoms' orbitals, made orthogonal by Löwdin's method, and our own script averages over energy, so counts and shares are approximate.", "A shell's centre is the mean energy of the middle 80% of its filled states, over all its element's atoms, and its marks are the means around their 10% and 90% points. Its count includes its share of the bonds, so a formally empty shell has one too.", "What a shell has below the lowest energy that is counted, as in the 2s bands of N, O and F, is left out, so its count can be short.", "Energies are from the valence-band top, and states are counted down to −12 eV. A shell may have gaps between its marks, so its centre is a mean and needn't be a level. Weight in a distant band can pull a mark far out, and the centre too.", "The U lowers the filled states of the shell that it acts on and raises the empty ones, so these figures depend on its size.", "The shares of the highest filled and the lowest empty state are means over any states that are degenerate with them. Those within 0.3 eV can differ, since a flatter band nearby can outweigh that state.", "The rest of the states lies in shells that aren't named, such as most elements' outer s, or in no orbital, as between the atoms. Most metals' empty p shells aren't projected on, so their neighbours' counts and shares take in part of that weight.", "The empty d shell of Ca is projected on for the shares, and not for the counts.", "The d shell of Ca is wide enough to take in part of the neighbours' states, so its weight in the filled states can be too high.", "The remaining notes are on the crystal's structure and ground state.", "In our tests on five chlorides and bromides, the gap in r²SCAN with a U was up to 1.5 eV too narrow. We have tested no fluoride, whose gap may be several eV too narrow.", "r²SCAN+U can choose the wrong magnetic order, or give one to a crystal that really has none."], "caution": "The crystal's structure or ground state is in some doubt; see the notes after the results.", "values": {"filled_shells": {"Co 3d": {"electrons_per_atom": 6.6, "centre_eV": -4.05, "lower_mark_eV": -6.2, "upper_mark_eV": -0.3}, "F 2p": {"electrons_per_atom": 5.7, "centre_eV": -1.91, "lower_mark_eV": -4.0, "upper_mark_eV": -0.7}}, "shares_within_0.3_eV_of_the_valence_band_top_percent": {"F 2p": 54, "Co 3d": 44, "Ca 3d": 1, "the rest": 2}, "shares_within_0.3_eV_of_the_conduction_band_bottom_percent": {"Co 3d": 88, "F 2p": 11}, "shares_of_the_highest_filled_state_percent": {"F 2p": 73, "Co 3d": 24, "the rest": 2}, "shares_of_the_lowest_empty_state_percent": {"Co 3d": 89, "F 2p": 9, "Ca 3d": 1}}, "structure": {"cell": {"a": 10.335, "b": 3.854, "c": 6.507, "beta": 128.34}, "sites": [["Ca", "2a", 0, 0, 0], ["Co", "2d", 0, 0.5, 0.5], ["F", "2c", 0, 0, 0.5], ["F", "4i", 0.2735, 0, 0.2902], ["F", "4i", 0.4889, 0, 0.1891]], "relaxed_in": "r²SCAN+U (U = 2.3 eV on Co)", "starting_structure": "a calculated one from the Open Quantum Materials Database"}, "ground_state": {"method": "r²SCAN+U", "program": "our DFT code", "energy_above_hull_meV_per_atom": 23, "magnetic_order": "antiferromagnetic"}, "notes_on_the_results": {"notes": ["The remaining notes are on the crystal's structure and ground state.", "The crystal's relaxation began in space group Cm with 7 atoms in the primitive cell, and ended within 0.03 Å of the higher symmetry of space group C2/m.", "The crystal lies 23 meV per atom above another structure of this formula, one from OQMD in space group C2/c.", "The electrons with a U may settle in several states, and this is the lowest that a search found in this cell."]}, "run_times": {"this_property": ["Our DFT code, r²SCAN+U single point with density of states, 2 runs (14 atoms, 100 k-points, 1,089-point k-mesh for the density of states, spin-polarised): 88 s to 2.6 min each on 16 vCPUs.", "Of these, the runs added for the analysis of the shells (methods run: r²SCAN+U) used 23 vCPU-minutes.", "Of these, the runs added for the analysis of the band edges (methods run: r²SCAN+U) used 41 vCPU-minutes.", "A calculation may also rest on runs that weren't added for it."]}}